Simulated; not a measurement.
{"formula": "Tl3Bi3ZrSe8", "space_group": "R-3m", "property": "relaxed structure and formation energy", "method": {"name": "r²SCAN+rVV10", "program": "dft"}, "notes": ["A learned potential took the relaxation's first steps, and DFT finished it. No distortion of lower symmetry was looked for, except any that an order of spins or orbitals brings, so the crystal may be unstable against one.", "The values with spin–orbit coupling rest on a further run, with no atom moved. All the others leave it out. In our tests on four compounds of Pb, formation energies lay 0.12 eV per atom below measured enthalpies on average without the coupling, and 0.03 below with it.", "The hull is built from a list of measured and predicted phases of these elements, in the same method. Most of those were relaxed by a learned potential and then loosely by DFT, which in a few left the potential's cell as it was.", "In our tests the cohesive energies of 22 transition metals missed by 0.4 eV per atom on average, and a compound carries its elements' errors in proportion.", "Without spin–orbit coupling, which lowers free atoms of Tl, Pb, Bi and Po, the cohesive energy is too high.", "A label such as Se1 counts that element's sites, in the structure's order.", "Our list of phases has no other structure of this formula, so none was compared.", "Its two gaps alone don't show whether spin–orbit coupling has inverted the bands.", "Without spin–orbit coupling, the gap in r²SCAN+rVV10 of a compound of Pb, Bi or Po can be far wider than the real one, as it is in PbTe and Bi₂Te₃.", "With spin–orbit coupling a gap in r²SCAN+rVV10 is usually too narrow, unless the bands are inverted, so it needn't be nearer the real one than the gap without."], "structure": {"cell": {"a": 8.294, "c": 22.918}, "sites": [["Tl", "9d", 0.5, 0, 0.5], ["Bi", "9e", 0.5, 0, 0], ["Zr", "3a", 0, 0, 0], ["Se", "6c", 0, 0, 0.2599], ["Se", "18h", 0.1561, 0.8439, 0.0686]], "relaxed_in": "r²SCAN+rVV10", "before_relaxation": {"source": "a calculated one from the Alexandria database", "space_group": "R-3m", "cell": {"a": 8.4, "c": 23.32}, "sites": [["Tl", "9d", 0.5, 0, 0.5], ["Bi", "9e", 0.5, 0, 0], ["Zr", "3a", 0, 0, 0], ["Se", "6c", 0, 0, 0.2607], ["Se", "18h", 0.1556, 0.8444, 0.0675]]}}, "values": {"formation_energy_eV_per_atom": -0.701, "energy_above_hull_meV_per_atom": 17, "cohesive_energy_eV_per_atom": 3.52, "band_gap_eV": 0.85, "gap_is_direct": false, "least_direct_gap_eV": 0.89, "density_g_per_cm3": 7.16, "volume_Å3_per_atom": 30.34, "magnetic_order": "none", "formation_energy_with_spin_orbit_eV_per_atom": -0.616, "band_gap_with_spin_orbit_eV": 0.44, "least_direct_gap_with_spin_orbit_eV": 0.48, "dimensions_of_bonding": 3, "is_polar": false, "nearest_neighbours_Å": {"Zr–Se": 2.74, "Bi–Se": 2.93, "Tl–Se": 3.21}, "neighbours": {"Tl": "6 Se (2 at 3.21 and 4 at 3.23 Å) [TlSe₆ octahedron, angles 74 to 106°]", "Bi": "6 Se at 2.93 Å [BiSe₆ octahedron, angles 82 to 98°]", "Zr": "6 Se at 2.74 Å [ZrSe₆ octahedron]", "Se1": "3 Bi at 2.93 Å and 3 Tl at 3.21 Å", "Se2": "1 Zr at 2.74 Å, 2 Bi at 2.93 Å and 2 Tl at 3.23 Å"}, "lowest_mixture_of_other_formulas": [{"formula": "TlBiSe2", "space_group": "R-3m", "share_of_atoms": 0.8, "formation_energy_eV_per_atom": -0.505, "structure_is_from": "the Materials Project"}, {"formula": "ZrSe2", "space_group": "P-3m1", "share_of_atoms": 0.2, "formation_energy_eV_per_atom": -1.57, "structure_is_from": "the Materials Project"}], "energy_above_that_mixture_meV_per_atom": 17}, "notes_on_the_results": {"notes": ["Through its 6 Se, Tl shares edges with 4 Tl, 4 Bi and 2 Zr, and corners with 6 Bi. Through its 6 Se, Bi shares edges with 4 Tl, 4 Bi and 2 Zr, and corners with 6 Tl. Through its 6 Se, Zr shares edges with 6 Tl and 6 Bi.", "The formation energy is relative to hcp Tl, rhombohedral Bi, ω-Zr (lower in r²SCAN+rVV10 than its usual form) and trigonal Se.", "No moments survive from a start with parallel spins.", "The band gap is indirect, from a point near k = (0.01, 0.27, 1.14) to Γ. The least direct gap lies at Γ. Here k is in the reciprocal axes of the conventional cell."], "on_the_method": {"known_error": "On compounds with a large volume per atom in our tests, it missed measured formation enthalpies by 0.06 eV per atom and volumes by 1.7% on average. Its competing phases and elements may have used any of our builds. Put on one zero, their energies agreed within 0.13 meV per atom in nine of ten, but about one magnetic run in fifty ended in another state."}}, "run_times": {"relaxation_and_ground_state": ["The learned potential PET-MAD, first guess at the structure, which DFT may not use (15 atoms): 11 s on 4 vCPUs (Intel Xeon).", "r²SCAN+rVV10 single point, 2 runs (15 atoms): 17 s (3×3×3 k-mesh) and 28 s (25 k-points, spin-polarised) on 4 vCPUs (Intel Xeon).", "r²SCAN+rVV10 single point (15 atoms, 128 k-points): 5 s on 16 vCPUs (AMD EPYC).", "r²SCAN+rVV10 relaxation, 2 runs (15 atoms): 8 s (50 k-points, 6 steps) and 9 s (108 k-points, 2 steps) on 16 vCPUs.", "r²SCAN+rVV10 single point with band energies, 4 runs (15 atoms, 4×4×4 k-mesh): from 7 s (bands at 50 k-points) to 14 s (bands at 20 k-points) on 16 vCPUs, summing to 40 s.", "r²SCAN+rVV10+SOC single point with band energies, 2 runs (15 atoms, 3×3×3 k-mesh): 22 s (bands at 9 k-points) and 25 s (with a search for the band edges over many further k-points) on 16 vCPUs (Intel Xeon).", "Together these used 33 vCPU-minutes."]}}